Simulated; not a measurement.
{"formula": "La2Ir5Zn5", "space_group": "Pmmm", "property": "Mössbauer parameters", "of": {"nucleus": "193Ir"}, "method": {"name": "r²SCAN", "program": "dft", "known_error": "These runs use's own PAW data, which differ from the ground state's."}, "notes": ["Spin–orbit coupling is left out, which can move the gradients at and beside Ir. In our tests it moved some heavy elements' by next to nothing, and Bi's in Bi₂Se₃ by over half.", "The line was fitted to shifts from −2.26 to +0.26 mm/s, so one outside that range may be further off."], "values": {"sites": {"Ir1": {"isomer_shift_mm_per_s": 0.38, "quadrupole_splitting_mm_per_s": -2.99, "Vzz_1e21_V_per_m2": -18.4, "asymmetry": 0.56, "Vzz_axis": "along c"}, "Ir2": {"isomer_shift_mm_per_s": 0.22, "quadrupole_splitting_mm_per_s": -3.96, "Vzz_1e21_V_per_m2": -24.8, "asymmetry": 0.48, "Vzz_axis": "at 53° to its shortest bond (to Zn)"}}, "mean_isomer_shift_mm_per_s": 0.25}, "structure": {"cell": {"a": 4.036, "b": 5.591, "c": 9.209}, "sites": [["La", "1a", 0, 0, 0], ["La", "1g", 0, 0.5, 0.5], ["Ir", "1d", 0.5, 0, 0.5], ["Ir", "4v", 0.5, 0.255, 0.2498], ["Zn", "1f", 0.5, 0.5, 0], ["Zn", "2q", 0, 0, 0.3312], ["Zn", "2r", 0, 0.5, 0.168]], "relaxed_in": "r²SCAN", "starting_structure": "a calculated one from the Alexandria database"}, "ground_state": {"method": "r²SCAN", "program": "dft", "energy_above_hull_meV_per_atom": 26, "magnetic_order": "none"}, "notes_on_the_results": {"notes": ["The parameters are for atoms at rest. Velocities are for the γ ray of 73 keV. The splitting has the sign of eQVzz, for the ground level's tabulated quadrupole moment Q of +751 mb (Stone, IAEA, INDC(NDS)-0833, 2021). A site's number counts its element's sites in the structure's order.", "By Löwdin's projections in the DFT code, Ir1's d orbitals hold 8.21 electrons, and dxy + dx²−y² − (dxz + dyz)/2 − dz² is +0.30, with z along the axis of Vzz; Ir2's d orbitals hold 8.30 electrons, and dxy + dx²−y² − (dxz + dyz)/2 − dz² is +0.19, with z along the axis of Vzz. These counts move charge from anions to cations, so they compare only between sites with like neighbours, and to about 0.03 electron. A positive imbalance makes Vzz more positive, but uneven p orbitals, which aren't counted, often outweigh it.", "The isomer shift is against Ir metal, from the density at the nucleus by a straight line that is fitted to the measured shifts of 7 sites. So few sites make the known error itself unsure, and five of them are complex ions, which we calculated in salts of our own choice."]}, "run_times": {"this_property": ["r²SCAN single point with electric field gradients (12 atoms, 880 k-points): 1.9 min on 4 vCPUs (Intel Xeon).", "r²SCAN single point with electric field gradients on a coarser k-mesh as a check (12 atoms, 432 k-points): 27 s on 4 vCPUs (Intel Xeon).", "r²SCAN single point (12 atoms, 432 k-points): 18 s on 16 vCPUs (AMD EPYC).", "Together these used 14 vCPU-minutes."]}}